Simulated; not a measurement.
{"subject": "Diffusion of one Ni adatom on Pt(111) under 1.5% of biaxial tension", "series": ["Adatoms on Pt(111) under 1.5% of biaxial tension, in which the adatom changes", "Ni adatoms on Pt(111), under strain, in which the biaxial strain changes"], "substrate": "The cell has Pt₆₄ and one adatom, in 11.25 × 11.25 Å at 60°, and is 22.3 Å high. It was cut from the fcc crystal (a = 3.918 Å in PBEsol), with close-packed rows along x, and its lowest 32 atoms are held. The clean slab was relaxed in each semilocal method, also from one random shake, which found nothing lower by over 0.02 eV. No other reconstruction was tried, whatever the real face does.", "method": {"PBEsol": "Plane-wave PAW in the DFT code, with a cutoff of 420 eV (the middle of a smooth one), 3 × 3 k-points centred on Γ, Gaussian smearing of 0.15 eV extrapolated to zero, and a dipole correction. Spin is collinear, with a free moment. Each site and saddle is converged to 0.03 eV/Å on DFT's own forces, and each saddle's DFT curvature along its path is negative or nearly zero, unless a doubt says otherwise. Forces had an SCF tolerance of 1e-6 eV an atom, which is looser than the default. Each energy had the default, and the program's search for lower electronic states. In a magnetic slab that search keeps the order of the slab's moments.", "r²SCAN+rVV10": "Converged in the same way at its own lattice constant (+0.2%), with a cutoff of 570 eV. Its points began at PBEsol's, and it had no search of its own for other sites or paths.", "RPBE": "Converged in the same way at its own lattice constant (+1.9%), with a cutoff of 420 eV. Its points began at PBEsol's, and it had no search of its own for other sites or paths.", "search": "The learned potential PET-OMat-S v1.0.0 and then PET-OMAD-S v1.0.0, corrected to this case's 12 PBEsol points, proposed the structures. From 6 unlike places it found 2 sites and traced 2 paths between sites, and 4 exchanges with one surface atom, of which DFT followed the lowest if it came within about 0.6 eV of the hops. Every energy here is DFT's, but which sites a saddle joins, and the stability of each point in other directions, rest on that corrected potential. An exchange that DFT didn't follow can still end far below the adatom's lowest site.", "left_out": "The energies have no zero-point or thermal part, and no spin–orbit coupling. The cell is neutral, and the surface has no defects but those named."}, "known_errors": ["No measurement on a strained, capped, alloyed or partly covered metal was compared. Against 87 measured barriers on flat faces, mostly of metals, r²SCAN+rVV10's median error is 26% (0.08 eV), more often too high than too low, which misses our mark of 20%. Between cases that share an adatom or a substrate and differ by over 0.1 eV, it has the right order in 169 of 186 pairs, with a mean error of 47% of the mean difference. The measurements have errors too, and those of different laboratories sometimes differ severalfold. On the 67 that all three have, the median errors are 25% in r²SCAN+rVV10, 26% in PBEsol and 19% in RPBE.", "Against 26 measured adsorption energies of metal atoms, nearly all on metals, r²SCAN+rVV10's median error is 26% (0.53 eV; always guessing the measured median gives 15%), and it binds too strongly in 21. That misses our mark of 10%.", "A harder search from other starts, begun on another potential, was made for 24 random cases of this sort. It changed none of 31 barriers by over 0.03 eV, and 2 more had a value in only one of the searches. Rearranged structures are only met by chance, and it met one over 0.1 eV below the usual search's lowest in 1 of those cases. In one its lowest site was 1.6 eV (20%) higher.", "In 15 random cases on flat metals, two more layers with a finer k-mesh and more vacuum changed barriers by a mean of 0.01 eV (2% of their mean size) and at most 0.03 eV, and adsorption energies by a mean of 0.04 eV (1% or less of their mean size) and at most 0.14 eV. In 1 case the larger cell gave no barrier. In one more the two cells' lowest sites were unlike structures, 2.8 eV apart.", "In 11 random cases on flat metals, a wider cell changed barriers by a mean of 0.01 eV (3% of their mean size) and at most 0.07 eV, and adsorption energies by a mean of 0.04 eV (1% of their mean size) and at most 0.11 eV. In one more the two cells' lowest sites were unlike structures, 1.1 eV apart."], "meanings": "An adsorption energy is from the clean slab and the free atom, and is negative where the atom binds. A barrier for hopping is the highest saddle on the lowest route that was found from the adatom's lowest site to a copy of it, less that site's energy. A structure counts as rearranged, and not as a site, if an atom of the slab has left its place, or if the adatom lies over 2 Å below where it would touch the slab from above (by covalent radii).", "doubts": ["Some of these results are doubtful; see the notes after them."], "energies_eV": {"barrier for hopping, in the easiest direction": {"PBEsol": 0.258, "r²SCAN+rVV10": 0.245, "RPBE": 0.215}, "adsorption energy": {"PBEsol": -4.491, "r²SCAN+rVV10": -4.182, "RPBE": -3.452}}, "agreement_between_methods": ["The barrier for hopping spans 0.043 eV among these 3 methods, or 18% of their mean size.", "The adsorption energy spans 1.039 eV among these 3 methods, or 26% of their mean size.", "They agree on the sign of each energy that more than one of them gives."], "rates_per_second": {"about": "At 25, 100, 250 and 400 °C, for crossing one copy of that saddle from the site that its barrier counts from, by transition-state theory with no tunnelling or recrossing. Every method takes PBEsol's prefactors, which treat the adatom alone, on a held slab, as a quantum harmonic oscillator. The prefactors haven't been checked against measurements, and an error of 0.1 eV in a barrier changes a rate 49-fold at 25 °C and 5.6-fold at 400 °C.", "hopping, in the easiest direction": {"prefactor": "3.6e12, 3.6e12, 3.6e12, 3.6e12 (from vibrations of 4.6, 4.6 and 6.5 THz at the site, and 5.8 and 6.6 THz across the saddle)", "PBEsol": "1.6e8, 1.2e9, 1.2e10, 4.2e10", "r²SCAN+rVV10": "2.6e8, 1.8e9, 1.6e10, 5.2e10", "RPBE": "8.3e8, 4.5e9, 3.0e10, 8.8e10", "fastest_over_slowest": "5.3, 3.8, 2.6, 2.1"}}, "routes_in_PBEsol": {"barrier for hopping, in the easiest direction": "Routes of this height span the whole plane. On the corrected potential one of them has 2 moves, of 1.6 and 1.6 Å, and advances by (-1.4, 2.4) Å."}, "sites_and_saddles_in_PBEsol": {"lowest site": {"place": "an fcc hollow (above no atom of the second layer)", "nearest_neighbours_A": "3 Pt at 2.38", "height_over_the_clean_slab's_outermost_atom_A": 1.63, "most_displaced_atom_of_the_slab": "Pt, by 0.14 Å", "adatom's_Bader_charge_e": 0.34, "adatom's_Hirshfeld_moment_muB": 0.53, "cell's_moment_muB": 0.85, "change_in_the_work_function_eV": -0.44, "atoms_around_the_adatom_A": "Ni 0.00 0.00 0.00; Pt -1.53 -0.88 -1.60; Pt 1.53 -0.88 -1.60; Pt 0.00 1.76 -1.60; Pt 0.00 -3.25 -1.62; Pt -2.81 1.62 -1.62; Pt 2.81 1.62 -1.62; Pt 1.39 0.80 -3.82; Pt 0.00 -1.61 -3.82; Pt -1.39 0.80 -3.82"}, "saddle of the hop": {"energy_over_the_lowest_site_eV": 0.258, "place": "a bridge", "nearest_neighbours_A": "2 Pt at 2.33", "height_over_the_clean_slab's_outermost_atom_A": 1.66, "most_displaced_atom_of_the_slab": "Pt, by 0.21 Å", "adatom's_Bader_charge_e": 0.35, "adatom's_Hirshfeld_moment_muB": 0.78, "cell's_moment_muB": 1.33, "change_in_the_work_function_eV": -0.45, "adatom's_rough_share_of_the_motion_along_the_path": 0.94, "atoms_around_the_adatom_A": "Ni 0.00 0.00 0.00; Pt 0.84 1.37 -1.68; Pt -0.77 -1.41 -1.68; Pt -2.02 1.16 -1.57; Pt 2.07 -1.20 -1.59; Pt -0.66 0.38 -3.83; Pt -0.68 3.67 -1.66; Pt -3.52 -1.25 -1.66; Pt 3.58 1.21 -1.66; Pt 0.75 -3.71 -1.66"}, "other site 1": {"energy_over_the_lowest_site_eV": 0.092, "place": "an hcp hollow (above an atom of the second layer)", "nearest_neighbours_A": "3 Pt at 2.39", "height_over_the_clean_slab's_outermost_atom_A": 1.66, "most_displaced_atom_of_the_slab": "Pt, by 0.13 Å", "adatom's_Bader_charge_e": 0.37, "adatom's_Hirshfeld_moment_muB": 0.92, "cell's_moment_muB": 1.89, "change_in_the_work_function_eV": -0.46, "atoms_around_the_adatom_A": "Ni 0.00 0.00 0.00; Pt 1.51 0.87 -1.64; Pt -1.51 0.87 -1.64; Pt 0.00 -1.75 -1.64; Pt -2.81 -1.63 -1.66; Pt 0.00 3.25 -1.66; Pt 2.82 -1.63 -1.66; Pt 0.00 0.00 -3.82"}}, "clean_surface": {"work_function_eV": {"PBEsol": 5.78, "r²SCAN+rVV10": 5.76, "RPBE": 5.51}, "top_layer's_d_band_centre_from_the_Fermi_level_eV": {"PBEsol": {"Pt": -2.26}}, "largest_Hirshfeld_moment_of_an_atom_muB": {"PBEsol": 0.0, "r²SCAN+rVV10": 0.37, "RPBE": 0.0}}, "free_atom": {"moment_muB": {"PBEsol": 2.0, "r²SCAN+rVV10": 2.0, "RPBE": 2.0}}, "notes_on_the_results": {"doubts": ["For the clean slab, the program warned in RPBE that it couldn't rule out a lower magnetic state.", "The clean slab is magnetic in r²SCAN+rVV10 (up to 0.37 μB on an atom), but not in PBEsol and RPBE. That magnetism may be an error of the functional, which its values then carry."]}, "run_times": ["r²SCAN+rVV10 relaxation of a bulk metal in the DFT code (1 atoms): 10 s on 8 vCPUs (AMD EPYC).", "r²SCAN+rVV10 relaxation of a clean slab (64 atoms): 1,357 s on 16 vCPUs (AMD EPYC).", "PBEsol relaxation of a bulk metal in the DFT code (1 atoms): 7 s on 8 vCPUs (AMD EPYC).", "PBEsol relaxation of a clean slab, 2 runs (64 atoms): 146 to 614 s each on 16 vCPUs (Intel Xeon).", "search for sites and paths on the learned potential PET-OMat-S v1.0.0 (65 atoms): 114 s on 8 vCPUs (AMD EPYC).", "PBEsol single points that steer the search in the DFT code, 3 runs (65 atoms): 10 to 14 s each on one H100.", "search for sites and paths on the learned potential PET-OMAD-S v1.0.0, corrected to the DFT points so far, 2 runs (65 atoms): 71 to 133 s each on 8 vCPUs (AMD EPYC, Intel Xeon).", "PBEsol points that settle a minimum, and its search for lower states, in the DFT code, 2 runs (65 atoms): 31 to 39 s each on one H100.", "PBEsol points that settle a saddle, and its search for lower states, in the DFT code (65 atoms): 31 s on one H100.", "PBEsol single point of a clean slab, with the search for lower states, in the DFT code (64 atoms): 325 s on 16 vCPUs (Intel Xeon).", "PBEsol states of a free atom in the DFT code (1 atoms): 58 s on 8 vCPUs (AMD EPYC).", "PBEsol single points for the adatom's vibrations in the DFT code, 2 runs (65 atoms): 28 to 30 s each on one H100.", "r²SCAN+rVV10 single point of a clean slab, with the search for lower states, in the DFT code (64 atoms): 622 s on 16 vCPUs (Intel Xeon).", "r²SCAN+rVV10 states of a free atom in the DFT code (1 atoms): 123 s on 8 vCPUs (AMD EPYC).", "r²SCAN+rVV10 points that settle a minimum, and its search for lower states, in the DFT code, 2 runs (65 atoms): 61 to 65 s each on one H100.", "r²SCAN+rVV10 points that settle a saddle, and its search for lower states, in the DFT code (65 atoms): 66 s on one H100.", "RPBE relaxation of a bulk metal in the DFT code (1 atoms): 8 s on 8 vCPUs (AMD EPYC).", "RPBE relaxation of a clean slab, 2 runs (64 atoms): 55 to 2,091 s each on 16 vCPUs (AMD EPYC, Intel Xeon).", "RPBE single point of a clean slab, with the search for lower states, in the DFT code (64 atoms): 738 s on 16 vCPUs (AMD EPYC).", "RPBE states of a free atom in the DFT code (1 atoms): 18 s on 8 vCPUs (AMD EPYC).", "RPBE points that settle a minimum, and its search for lower states, in the DFT code, 2 runs (65 atoms): 36 to 38 s each on one H100.", "RPBE points that settle a saddle, and its search for lower states, in the DFT code (65 atoms): 36 s on one H100."]}